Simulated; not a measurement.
{"property": "adsorption energy", "adsorbate": "pyrrole", "adsorbate_name": "pyrrole", "adsorbate_formula": "C4H5N", "surface": "bare W(110)", "series": ["Adsorption of aromatic rings on bare W(110), changing the ring", "Adsorption of pyrrole on the close-packed faces of bare metals, changing the metal", "Adsorption of pyrrole on the metals, nitrides and oxides that meet in selective deposition, changing the surface"], "definition": "The energy of the slab with one adsorbate, less those of the relaxed clean slab and the free adsorbate, so that a negative one means binding. It has no zero-point, thermal or spin–orbit term.", "method": "Plane-wave PAW DFT, with a dipole correction and Gaussian smearing of 0.2 eV, extrapolated to none. r²SCAN+rVV10 relaxed the slabs at a cutoff of 570 eV with a Γ-centred 3×3 mesh. rev-vdW-DF2 and vdW-DF2 each relaxed the lowest structure and its references again, with no search of its own (so a looser form may be lower in it) and with the slab scaled to its own lattice, at 510 eV (570 for vdW-DF2). The free adsorbate is in a box, at Γ with 0.01 eV of smearing, relaxed from a conformer that the learned potential OrbMol chose. The DFT code's cutoffs are the middle of a smooth edge, and its single points have its search for lower electronic states. The slab's runs have no spin.", "slab": "The slab was cut from the bulk crystal, with 4 atomic layers. The lowest 2 are held at the bulk's places. Its cell has 64 W, and one adsorbate on one side, which is 0.88 per nm².", "search": "The learned potential PET-MAD with D3 and another learned potential proposed poses from 240 starts and 64 further moves. DFT took a few steps in 10 trials, and went on to relax 2. The search was for the whole molecule, and didn't look for its reactions, whose products may lie much lower. Starts were put in contact, so a barrier may lie between the gas and a structure here.", "known_errors": "Against 16 measured energies of NH₃ and small organic molecules on Cu, Ag, Au and Pt, r²SCAN+rVV10 failed our check. It missed them by 0.22 eV on average (31% of their mean), always binding too strongly, and changes between like cases by 0.22 eV (42%). The other methods' errors in the energies were 11% in rev-vdW-DF2, 34% in vdW-DF2 and 55% in RPBE (4 cases). Against the RPA on its own structures, on Cu, Ru, Mo and TiN, r²SCAN+rVV10 bound molecules more strongly by 0.42 eV on average (44%, in 38 cases), and atoms and radicals by 0.45 eV (12%, in 17). rev-vdW-DF2 did so by 21% and 13%. In 70 random cases, two searches that were at least as thorough as this one differed by over 0.05 eV in five (by up to 1.2 eV, or about 50%), and in a sixth only one of them found a minimum with the molecule whole. So a lower structure is missed in a few per cent or more. In 25 cases, 1.3 to 2 times the area moved the energy by 0.02 eV on average (1%), and 0.19 at most. On ten metallic faces two more held layers moved CO's and O's energies by 0.06 eV on average (2%), and by 0.13 at most.", "adsorption_energy_eV": {"r²SCAN+rVV10": -2.74, "rev-vdW-DF2": -2.39, "vdW-DF2": -0.91}, "agreement": "The 3 functionals agree on the sign. They span 1.83 eV, or 67% of r²SCAN+rVV10's value.", "log10_of_the_desorption_rate_per_s": {"about": "Only an estimate, which takes the binding energy for the barrier. Its prefactor of 1e16 per second is assumed, and could be off by two or three powers of ten. Each 0.1 eV of error in the energy is about another, and r²SCAN+rVV10 mostly binds too strongly, so the true rate is probably higher, and may lie outside the range. A reaction may come first.", "150 °C": {"r²SCAN+rVV10": -17, "range_over_the_functionals": [-17, 5]}, "300 °C": {"r²SCAN+rVV10": -8, "range_over_the_functionals": [-8, 8]}}, "in_r²SCAN+rVV10": {"geometry": {"about": "A bond here is a distance within 0.4 Å of the sum of two covalent radii, or 0.3 Å with H.", "binding": "2 of its C are each bonded to 1 W of the surface; its N is bonded to 1 W of the surface; 2 of its C are each bonded to 2 W of the surface.", "bonds_to_the_surface": {"adsorbate C (which had bonds to 1 C, 1 H and 1 N) to surface W": {"ang": [2.19, 2.19], "bond_index_ICOBI": [0.52, 0.52]}, "adsorbate N (which had bonds to 2 C and 1 H) to surface W": {"ang": [2.21], "bond_index_ICOBI": [0.41]}, "adsorbate C (which had bonds to 2 C and 1 H) to surface W": {"ang": [2.38, 2.38, 2.45, 2.45], "bond_index_ICOBI": [0.28, 0.28, 0.3, 0.3]}}, "height_of_its_lowest_C_over_the_outermost_W_ang": 2.05, "its_most_changed_bonds_free_and_adsorbed_ang": {"C–C": [[1.374, 1.493], [1.375, 1.493], [1.418, 1.481]], "C–N": [[1.369, 1.475], [1.369, 1.474]], "N–H": [[1.003, 1.016]]}, "largest_move_in_the_slab_but_for_H_ang": {"W": 0.16}, "shortest_distance_to_its_periodic_images_ang": 7.2}, "parts_of_the_energy_eV": {"straining_the_slab": 0.32, "straining_the_adsorbate": 3.11, "joining_the_two_in_those_shapes": -6.17}, "rVV10's_term_within_the_whole_eV": -0.59, "bader_charges_e": {"net_on_the_adsorbate's_atoms": -1.1, "at_its_closest_bonds_before_and_after": {"adsorbate C (which had bonds to 1 C, 1 H and 1 N)": [0.39, 0.03], "adsorbate N (which had bonds to 2 C and 1 H)": [-1.3, -1.13], "adsorbate C (which had bonds to 2 C and 1 H)": [-0.02, -0.31], "surface W": [-0.06, 0.29]}}, "dipole_of_the_free_adsorbate_debye": 1.89, "work_function_clean_and_covered_eV": [4.99, 3.92], "d_band_centre_of_the_clean_site_from_the_fermi_level_eV": {"W": 0.0}, "other_relaxed_structures": [{"binding": "2 of its C are each bonded to 1 W of the surface; its N is bonded to 1 W of the surface; 2 of its C are each bonded to 2 W of the surface.", "closest_bonds": ["adsorbate C (which had bonds to 2 C and 1 H) to surface W, 2.15 Å", "adsorbate N (which had bonds to 2 C and 1 H) to surface W, 2.16 Å"], "energy_from_the_same_zero_eV": -2.71}], "structure": {"about": "In Å, from the slab's nearest atom, with z along the outward normal.", "cell_ang": [[10.951, 0.0, 0.0], [-3.65, 10.325, 0.0], [0.0, 0.0, 28.0]], "adsorbate": ["C -0.70 -2.42 2.05", "C 0.16 -1.21 2.05", "C -0.75 -0.02 2.05", "N -2.14 -0.49 2.18", "C -2.12 -1.96 2.05", "H -0.43 -3.27 2.67", "H 1.04 -1.18 2.67", "H -0.52 0.80 2.72", "H -2.63 -0.15 3.00", "H -2.82 -2.46 2.72"], "nearest_atoms_of_the_slab": ["W 0.00 0.00 0.00", "W -1.89 -2.68 0.00", "W -2.80 -0.03 0.12", "W 0.81 -2.58 0.13", "W -4.63 -2.64 -0.01", "W -0.95 2.57 -0.02", "W -0.94 -5.24 -0.04", "W 2.74 -0.04 -0.04", "W 3.60 -2.62 -0.01", "W 1.78 -5.20 -0.01"]}}, "as_the_other_functionals_relaxed_it": {"rev-vdW-DF2": {"lattice_longer_by_percent": 0.3, "bond_from_its_C_to_W_ang": 2.19}, "vdW-DF2": {"lattice_longer_by_percent": 2.7, "bond_from_its_C_to_W_ang": 2.24}}, "orbital_levels_from_the_vacuum_eV": {"about": "An empty level within 1.2 eV of the vacuum is left out.", "r²SCAN+rVV10": {"free_adsorbate": {"highest_filled": -5.29}}}, "runs_below": "They are those on the slab with its adsorbate, and any that ran out of memory. The references' had like inputs, and are left out with their warnings. The first steps were stopped after six on purpose, which the DFT code can call a failure.", "run_times": ["relaxations with a learned potential, and not DFT (74 atoms): 8 s on one shared H100.", "search for poses with the learned potential PET-MAD-S 1.6.0 and D3 (74 atoms): 686 s on 16 vCPUs (AMD EPYC).", "r²SCAN+rVV10 first steps from several poses in the DFT code, 3 runs (74 atoms): 846 to 2,172 s each on 8 vCPUs (AMD EPYC).", "r²SCAN+rVV10 relaxation (74 atoms): 537 s on 8 vCPUs (AMD EPYC).", "run in the DFT code that needed more memory, 2 runs: 329 to 489 s each on 8 vCPUs (AMD EPYC).", "r²SCAN+rVV10 single point (74 atoms): 483 s on 16 vCPUs (AMD EPYC).", "r²SCAN+rVV10 single point (74 atoms): 478 s on 8 vCPUs (AMD EPYC).", "rev-vdW-DF2 relaxation (74 atoms): 387 s on 8 vCPUs (AMD EPYC).", "rev-vdW-DF2 single point (74 atoms): 105 s on 8 vCPUs (AMD EPYC).", "vdW-DF2 relaxation (74 atoms): 428 s on 8 vCPUs (AMD EPYC).", "vdW-DF2 single point (74 atoms): 77 s on 16 vCPUs (AMD EPYC)."]}